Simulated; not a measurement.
{"formula": "Rb2BO3", "space_group": "P6_3/mmc", "property": "Bader charges", "method": {"name": "r²SCAN, with Bader's analysis of the density", "program": "our DFT code", "known_error": "In our tests on over 100 crystals, our DFT code's and VASP's mean charges of an element differed by 0.01 e in the median, and by about 0.3 e at most, in perchlorates, where our DFT code's match a calculation with all the electrons."}, "notes": ["A Bader charge is not an oxidation state: in a salt it's usually smaller, and in an alloy it also counts how the atoms share the space.", "Our own script averages the atoms' charges, and gives any maximum of the density on a bond between two like atoms of a non-metal or metalloid to those atoms.", "The remaining notes are on the crystal's structure and ground state.", "r²SCAN can choose the wrong magnetic order, or give one to a crystal that really has none."], "caution": "The crystal's structure or ground state is in some doubt; see the notes after the results.", "structure": {"cell": {"a": 6.158, "c": 7.144}, "sites": [["Rb", "2a", 0, 0, 0], ["Rb", "2c", "1/3", "2/3", 0.25], ["B", "2d", "1/3", "2/3", 0.75], ["O", "6h", 0.7941, 0.5882, 0.25]], "relaxed_in": "r²SCAN", "starting_structure": "a calculated one from the Alexandria database"}, "values": {"mean_charges_e": {"Rb": 0.88, "B": 2.4, "O": -1.39}, "mean_basin_volumes_Å3": {"Rb": 27.2, "B": 1.6, "O": 20.4}}, "ground_state": {"method": "r²SCAN", "program": "our DFT code", "energy_above_hull_meV_per_atom": 54, "magnetic_order": "antiferromagnetic", "kind_of_order_is_decided_in_this_method": false}, "notes_on_the_results": {"notes": ["The remaining notes are on the crystal's structure and ground state.", "The magnetic order is undecided, since the lowest states are too close to rank with confidence.", "The gap depends on the order: in r²SCAN and on the same k-points, another state, with a net moment of 1.0 μB per formula unit, has a gap that is 0.06 eV narrower.", "Where a spin is spread over several atoms, as here, the gap in r²SCAN was typically about half of HSE06's in our tests."]}, "run_times": {"this_property": ["Our DFT code, r²SCAN single point with Bader charges (24 atoms, 108 k-points, spin-polarised): 55 s on 16 vCPUs (Intel Xeon)."]}}